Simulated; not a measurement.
{"subject": "Segregation of Sn in place of Ru to the Σ3 (111)[1-10] symmetric tilt boundary of RuAl (CsCl type)", "series": ["Guests in place of Ru at the Σ3 (111)[1-10] symmetric tilt boundary of RuAl (CsCl type), in which the guest changes", "Sn in place of Ru at the grain boundaries of RuAl (CsCl type), in which the boundary changes"], "method": "Plane-wave PAW r²SCAN, at a cutoff of 450 eV, with no spin–orbit coupling, zero-point energy or entropy. The periodic cell has 112 sites and one guest for every 0.62 nm² of the boundary, 8.4 Å from its images. Its size is fixed, and its second boundary, whose atoms are held, is 12.5 Å away. The learned potential PET-MAD proposed forms at the boundary from 24 starts. r²SCAN relaxed 2 of those forms, mostly the likeliest to be lowest. The perfect crystal, in a cell of 128 sites, was searched likewise. Throughout, the perfect crystal included, the guest replaces one Ru atom. It may prefer another sort of site, which isn't compared here. A guest beside a vacancy wasn't tried, and a large one may lie lower there. Relaxations ran to 0.015 eV/Å, looser than the program's default, on 6 k-points with a Gaussian smearing of 0.25 eV. Each energy is a single point on 39 k-points, at a smearing of 0.15 eV, with a search for lower electronic states, extrapolated to no smearing. In those the program solves a few k-points and interpolates to the rest, which isn't its default, and the search's trials take a coarser mesh. The other cells' meshes are about as dense. The other methods are such single points on r²SCAN's lowest structures, scaled to their own volume of RuAl: PBEsol (360 eV, lengths × 0.9975) and RPBE (360 eV, lengths × 1.0131). Neighbours are an element's atoms up to 1.25 times as far as its nearest. A segregation energy is a form's energy less that of the guest's lowest form in the perfect crystal, so a negative one means that the boundary binds it. The perfect crystal's lowest form was also relaxed in r²SCAN in a cell of 432 sites. That changes its lowest energy by -0.10 eV in r²SCAN, and the segregation energies count from there. PBEsol and RPBE take r²SCAN's change. Whether the guest would dissolve or precipitate isn't tested.", "known_errors": "In our tests on 6 cases in conducting compounds, twice the area moved the lowest segregation energy by 0.03 eV on average (3% of the mean size, and at most 0.05 eV), and the change in the work of separation by 0.02 eV on average (2% of the mean size, and at most 0.03 eV). Harder searches on other potentials found a form over 0.05 eV lower, in the bulk or at the boundary, in 1 of 20 random cases, and on the faces in 1 of 20. The wider cells were of NiAl, RuAl and TiN, the searches were in those, ZrN and TaN, and neither had a silicide or an antisite. ", "lab_check": "Too few measurements could be compared to pass or fail our segregation energies in conducting compounds. Against the only one, a loosely measured free energy in NiAl, r²SCAN bound the guest too strongly, by 438% of the measured size.", "clean_boundary": {"method": "r²SCAN", "crystal": "CsCl type", "sigma": 3, "disorientation_deg": 60.0, "energy_J_m2": 1.557, "excess_volume_A": 0.43, "work_of_separation_J_m2": 4.41, "roomiest_hole_radius_A": 2.08, "roomiest_hole_radius_in_the_bulk_A": 1.67, "repeat_in_coincidence_cells": 1, "found_by": "A search of 1,140 trials on interatomic potentials, ranked by the learned PET-MAD, varied the grains' slide, the boundary's number of atoms and its repeat, at the crystal's composition. r²SCAN relaxed the lowest candidates, and this is the lowest of those that ended soundly, or the simplest that ties with it."}, "in_the_perfect_crystal": [{"form": "in place of Ru", "r²SCAN": {"site_without_the_guest": {"neighbours": "8 Al at a mean 2.58 Å and 6 Ru at a mean 2.98 Å", "Voronoi_volume_A3": 13.3}, "guest_to_neighbours_A": {"Al": [2.79, 2.79, 2.79, 2.79, 2.79, 2.79, 2.79, 2.79], "Ru": [2.89, 2.89, 2.89, 2.89, 2.89, 2.89]}, "guest_Voronoi_volume_A3": 15.2, "largest_move_of_the_host_A": 0.21, "guest_Bader_charge_e": -0.52}}], "at_the_boundary": [{"form": "in place of Ru, 1.2 Å from the plane", "such_places_per_nm2": 12.98, "r²SCAN": {"site_without_the_guest": {"neighbours": "4 Ru at a mean 2.70 Å and 7 Al at a mean 2.63 Å", "Voronoi_volume_A3": 13.6}, "guest_to_neighbours_A": {"Ru": [2.49, 2.75, 2.76, 2.76], "Al": [2.67, 2.73, 2.73, 2.73, 2.82, 2.82, 2.82]}, "guest_Voronoi_volume_A3": 15.3, "largest_move_of_the_host_A": 0.2, "guest_Bader_charge_e": -0.46, "segregation_energy_eV": -0.03}}, {"form": "in place of Ru, 2.6 Å from the plane", "such_places_per_nm2": 12.98, "r²SCAN": {"site_without_the_guest": {"neighbours": "8 Al at a mean 2.62 Å and 6 Ru at a mean 2.96 Å", "Voronoi_volume_A3": 13.5}, "guest_to_neighbours_A": {"Al": [2.76, 2.76, 2.76, 2.79, 2.79, 2.79, 2.81, 2.97], "Ru": [2.83, 2.83, 2.83, 2.88, 2.88, 2.88]}, "guest_Voronoi_volume_A3": 15.1, "largest_move_of_the_host_A": 0.24, "guest_Bader_charge_e": -0.3, "segregation_energy_eV": 0.39}}], "lowest_form": {"segregation_energy_eV": {"r²SCAN": -0.03, "PBEsol": -0.16, "RPBE": -0.11}, "agreement": "In PBEsol and RPBE the boundary binds the guest. In r²SCAN the value is within 0.05 eV of zero. They span 0.13 eV, or 81% of the largest."}, "cohesion": {"method": "The cell is parted at a weak cut, though not the weakest, by 13 Å of vacuum, with a dipole correction, and relaxed. The change in the work of separation is the guest's energy on the faces less that in its lowest form at the boundary (Rice and Wang's measure), so a positive one strengthens it and a negative one embrittles it. This is ideal brittle parting, with no plasticity, and it matters only as far as the guest gathers there. r²SCAN relaxed 4 of the potential's forms on the faces.", "lab_check": "Too few measurements could be compared to pass or fail our changes to cohesion in conducting compounds. r²SCAN had the right sign for 0 of 2 guests that mechanical tests find to strengthen NiAl's boundaries, or for 2 of 2 with the guest left where the cut finds it. No other compound was checked.", "doubts": ["Some of these results are doubtful; see the notes after them."], "with_the_guest_in_its_lowest_form_on_or_just_under_either_face": {"form": "1.1 Å beyond the outermost plane of a face that ends in Ru, with one Ru site left empty on the other face", "r²SCAN": {"site_without_the_guest": {"neighbours": "7 Al at a mean 2.57 Å and 3 Ru at a mean 3.02 Å"}, "guest_to_neighbours_A": {"Ru": [2.69, 2.69, 2.69, 2.75], "Al": [3.01, 3.02, 3.03]}, "largest_move_of_the_host_A": 0.62, "guest_Bader_charge_e": 0.28, "change_in_work_function_eV": 0.15, "segregation_energy_eV": -3.23}, "change_in_work_of_separation_eV_per_guest": {"r²SCAN": -3.2, "PBEsol": -3.66, "RPBE": -3.31}, "at_this_coverage": {"r²SCAN": {"J_m2": -0.83, "percent_of_the_clean_work": -18.9}}, "agreement": "The methods agree on the sign. In r²SCAN, PBEsol and RPBE it lowers the work of this parting, which may not be the easiest. They span 0.46 eV, or 13% of the largest."}, "with_the_guest_left_where_that_cut_finds_it": "the same form", "notes_on_the_results": {"doubts": ["A form on the faces that relaxed about 0.5 eV lower isn't counted, since in it the guest and another defect lie apart.", "A form that counts on the faces moves three or more of the host's atoms by over 0.6 Å in this narrow cell, so its energy may depend on the coverage. ", "In r²SCAN, PBEsol and RPBE, on the faces, the cell without the guest is magnetic, and the guest can change its moments.", "So its faces are metastable, and the value of a guest that disturbs them is unsure by up to about 0.8 eV."]}}, "structure": {"about": "The lowest form at the boundary, relaxed in r²SCAN, in Å, from the guest outwards. The boundary is normal to z.", "cell": [[8.437, 0.0, 0.0], [4.219, 7.307, 0.0], [0.0, 0.0, 24.968]], "atoms": "Sn 0.00 0.00 0.00; Ru 0.00 0.00 2.49; Al 0.00 0.00 -2.67; Al -2.25 1.30 -0.85; Al 2.25 1.30 -0.85; Al 0.00 -2.59 -0.85; Ru 2.06 -1.19 -1.39; Ru -2.06 -1.19 -1.39; Ru 0.00 2.38 -1.39; Al -2.15 -1.24 1.34; Al 2.15 -1.24 1.34; Al 0.00 2.49 1.33; Al -2.09 1.20 3.20; Al 2.09 1.20 3.20; Al 0.00 -2.41 3.20; Ru -2.10 1.21 -3.33; Ru 2.10 1.21 -3.33; Ru 0.00 -2.43 -3.33; Ru -4.22 -0.01 0.08; Ru -2.11 -3.65 0.09; Ru 0.00 2.46 3.93; Ru -2.13 -1.23 3.94; Ru 2.13 -1.23 3.94; Al 0.00 2.43 -4.17; Al 2.11 -1.22 -4.17; Al -2.11 -1.22 -4.17; Ru 4.22 0.02 2.42; Ru 2.13 3.64 2.43; Al -2.12 -3.65 -2.54; Al -4.22 -0.01 -2.54; Al -4.22 -2.44 -0.73; Al 0.00 0.00 5.00; Al 4.22 2.44 1.14; Ru 0.00 0.00 -5.09; Ru 4.22 2.43 -1.59; Al -4.22 -2.44 3.23; Ru -4.22 -2.44 -3.28; Ru 4.22 2.44 3.84; Ru 2.11 1.22 5.75; Ru -2.11 1.22 5.75; Ru 0.00 -2.44 5.75; Al 2.12 1.22 -5.94; Al -2.12 1.22 -5.94; Al 0.00 -2.45 -5.94; Al 4.22 2.43 -4.21; Al 4.22 0.00 5.00; Al 2.11 3.65 5.00; Al -2.11 3.65 5.00; Ru -4.22 -0.01 -5.04; Ru -2.12 -3.65 -5.04; Al 0.00 2.43 6.61; Al -2.11 -1.22 6.61; Al 2.11 -1.22 6.61; Ru 0.00 2.43 -6.79; Ru 2.11 -1.22 -6.79; Ru -2.11 -1.22 -6.79; Ru -6.32 -3.65 0.09; Ru 0.00 0.00 7.48; Al 0.00 0.00 -7.55; Ru -4.22 -2.44 5.77; Al -4.22 -2.44 -5.92; Ru 6.31 3.64 2.43; Al -6.32 -3.65 -2.54; Al 4.22 2.43 6.60; Ru 4.22 2.43 -6.80; Ru 2.11 3.65 7.49; Ru -2.11 3.65 7.49; Ru -4.22 0.00 7.49; Al -2.11 3.65 -7.53; Al 2.11 3.65 -7.53; Al -4.22 -0.01 -7.53; Al -2.11 1.21 8.36; Al 2.11 1.21 8.36; Al 0.00 -2.44 8.36; Ru -6.32 -3.65 -5.04; Ru 2.11 1.21 -8.66; Ru -2.11 1.21 -8.66; Ru 0.00 -2.44 -8.66; Ru 0.00 2.43 9.22; Ru 2.11 -1.22 9.23; Ru -2.11 -1.22 9.23; Al 0.00 2.43 -9.31; Al 2.11 -1.22 -9.31; Al -2.11 -1.22 -9.31; Al -4.22 -2.44 8.37; Ru -4.22 -2.44 -8.66; Al 0.00 -0.01 9.96; Ru 0.00 0.00 -10.11; Ru 4.22 2.43 9.22; Al 4.22 2.43 -9.31; Al 2.11 3.65 9.97; Al -2.11 3.65 9.97; Al -4.22 -0.01 9.97; Ru 2.11 3.65 -10.11; Ru -2.11 3.65 -10.11; Ru -4.22 0.00 -10.11; Ru -2.11 1.21 11.09; Ru 2.11 1.21 11.09; Ru 0.00 -2.44 11.09; Al 2.11 1.21 -11.27; Al -2.11 1.21 -11.27; Al 0.00 -2.44 -11.27; Al 0.00 2.43 11.74; Al 2.11 -1.22 11.74; Al -2.11 -1.22 11.74; Ru -4.22 -2.44 11.09; Al -4.22 -2.44 -11.27; Ru 0.00 0.00 -12.43; Al 4.22 2.43 11.74; Ru 2.11 3.65 -12.43; Ru -2.11 3.65 -12.43; Ru -4.22 0.00 -12.43"}, "run_times": ["relaxations with the learned potential PET-MAD, which propose the guest's sites, 3 runs (112 to 128 atoms): 40 to 120 s each on 16 vCPUs (AMD EPYC, Intel Xeon).", "r²SCAN relaxation, 13 runs (112 to 128 atoms): 68 to 1,636 s each on 8 vCPUs (AMD EPYC, Intel Xeon).", "r²SCAN single point, with a search for lower electronic states, in the DFT code, 2 runs (112 to 128 atoms): 162 to 1,742 s each on 16 vCPUs (AMD EPYC, Intel Xeon).", "r²SCAN single point, with a search for lower electronic states, in the DFT code, 3 runs (112 to 128 atoms): 28 to 79 s each on one H200.", "PBEsol stresses of the perfect crystal, for its lattice, in the DFT code (2 atoms): 5 s on 16 vCPUs (AMD EPYC).", "PBEsol single point, with a search for lower electronic states, in the DFT code, 3 runs (112 to 128 atoms): 16 to 33 s each on one H200.", "RPBE stresses of the perfect crystal, for its lattice, in the DFT code (2 atoms): 5 s on 16 vCPUs (AMD EPYC).", "RPBE single point, with a search for lower electronic states, in the DFT code, 2 runs (112 to 128 atoms): 21 to 56 s each on one H200.", "RPBE single point, with a search for lower electronic states, in the DFT code (128 atoms): 21 s on one H100.", "r²SCAN single point, with a search for lower electronic states, in the DFT code, 3 runs (112 atoms): 793 to 963 s each on 8 vCPUs (AMD EPYC, AMD EPYC 9755, Intel Xeon).", "PBEsol single point, with a search for lower electronic states, in the DFT code, 2 runs (112 atoms): 250 to 312 s each on 8 vCPUs (AMD EPYC).", "RPBE single point, with a search for lower electronic states, in the DFT code, 2 runs (112 atoms): 226 to 357 s each on 8 vCPUs (AMD EPYC).", "PBEsol single point, with a search for lower electronic states, in the DFT code (112 atoms): 550 s on 16 vCPUs (AMD EPYC).", "RPBE single point, with a search for lower electronic states, in the DFT code (112 atoms): 1,455 s on 16 vCPUs (Intel Xeon).", "r²SCAN single point, with a search for lower electronic states, in the DFT code, 3 runs (128 to 432 atoms): 35 to 188 s each on one H100.", "r²SCAN relaxation (432 atoms): 17 s on one H100."]}